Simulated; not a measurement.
{"formula": "BeCN2", "space_group": "I-4m2", "property": "point defect", "of": {"defect": "Be vacancy"}, "method": {"name": "HSE06 supercell at one k-point, with the atoms held where r²SCAN left them after a search in PBEsol, and corrected for its size", "program": "VASP 6.6.1, with our DFT code for the band gap and the permittivities, and pydefect 0.10.1 for the correction", "known_error": "This sort of defect wasn't checked systematically, but donors' levels deeper than 0.1 eV were 0.3 eV from measured ones on average, and anion vacancies' 0.5 eV; it binds localised holes less deeply than our study in r²SCAN, by up to 2 eV in the widest gaps."}, "notes": ["Charges from +2 to −2 were calculated, in a supercell of 80 atoms whose images lie 9.5 Å apart. There, at one mean-value k-point, away from Γ, VASP relaxed 24 defect structures with PBEsol, and then, with r²SCAN, the best at each charge that the defect held. A relaxation stops, often at its first step in the second functional, once it is predicted to gain under 4 meV more in the first or 8 meV in the second, and that gain is counted. One that runs out of steps may have up to 50 meV left. The size correction (after Kumagai and Oba) uses a static permittivity of 4.4 to 10.4 by axis.", "At a charge of 0 or above, the vacancy's holes can bond the anions around it in many ways. So further starting structures brought those anions together, or moved one towards the empty site. The most promising new structures, if any, were also relaxed in r²SCAN, and count where it finds them clearly lower. A still lower one isn't ruled out.", "The remaining notes are on the crystal's structure and ground state.", "The gap in r²SCAN is typically 20 to 30% too narrow, by our tests."], "caution": "Some of these results are doubtful; see the notes after them.", "values": {"host_band_gap_eV": 5.01, "stable_charges": [0, -1, -2], "further_charges_may_be_stable": true, "transition_levels": [{"charges": "0/-1", "above_valence_band_eV": null, "below_conduction_band_eV": null}, {"charges": "-1/-2", "above_valence_band_eV": 1.65, "below_conduction_band_eV": 3.36}]}, "structure": {"cell": {"a": 2.97, "c": 8.571}, "sites": [["Be", "2a", 0, 0, 0], ["C", "2c", 0, 0.5, 0.25], ["N", "4f", 0, 0.5, 0.1076]], "relaxed_in": "r²SCAN", "starting_structure": "a calculated one from the Alexandria database"}, "ground_state": {"method": "r²SCAN", "program": "our DFT code", "energy_above_hull_meV_per_atom": 57, "magnetic_order": "none"}, "notes_on_the_results": {"notes": ["VASP then ran HSE06 on three of the defect's structures and on the perfect cell, with the atoms held. Those are the states that were stable in r²SCAN or might become so, and the hybrid hasn't tested any other charge. The valence-band top is the perfect cell's highest level, moved by r²SCAN's step from its k-point to the true top, and the gap of 5.0 eV is HSE06's by our DFT code.", "As the Fermi level rises through the gap, the defect's charge goes from 0 to −1, then −2. (0/−1) isn't settled: at a charge of 0, a further hole may well be held like the one before it, but this method can't show by how much. (−1/−2) lies 1.65 eV above the valence-band top and 3.36 eV below the conduction-band bottom. It isn't known whether the defect can turn positive.", "Counting from the valence-band top, the study from r²SCAN's energies, in the same gap, has (0/−1) not settled; (−1/−2) at 2.22 eV. That study's energy at a charge of −1 isn't plain r²SCAN's, whose self-interaction tends to spread a carrier. The trapped hole's energy is taken from its orbital, as calculated in the same structure without that carrier.", "At a charge of −2, its 4 nearest N (at first 1.75 Å away) move about 0.45 Å outwards. At a charge of −1, with one unpaired electron and 65% of the atoms' spin on three N, its 4 nearest N (at first 1.75 Å away) move about 0.45 Å outwards.", "With self-interaction taken out, the study in r²SCAN traps a hole 2.22 eV from the valence-band top, at a charge of −1. Methods can differ by half an eV or more on such a carrier, even on one structure.", "HSE06 often makes so wide a gap too narrow, by a few tenths of an eV or, in the widest, by over 2 eV, so levels may lie further from one edge or both than is given, and one just inside the true gap may be missed.", "The remaining notes are on the crystal's structure and ground state.", "The crystal lies 57 meV per atom above another structure of this formula, one from our own calculations in space group Cmc2_1."]}, "run_times": {"this_property": ["Our DFT code, r²SCAN single point (4 atoms, 243 k-points): 4 s on 4 vCPUs (AMD EPYC).", "Our DFT code, HSE06 single point with band energies (4 atoms, 147 k-points, bands at 4 k-points): 41 s on 16 vCPUs (AMD EPYC).", "Our DFT code, r²SCAN single point with band energies (4 atoms, 512 k-points, bands at 4 k-points): 4 s on 4 vCPUs (AMD EPYC).", "Our DFT code, r²SCAN DFPT Γ-point phonons, permittivity and Born charges with their ground state (4 atoms, 243 k-points, further k-points of its own for the field's response): 11 s on 4 vCPUs (AMD EPYC).", "pydefect, finite-size charge corrections, 36 runs: 2 to 11 s each on 4 vCPUs (AMD EPYC), summing to 2.2 min.", "Its runs, timed or not, include those on the perfect crystal, and the semilocal search for the defect's structures."]}}